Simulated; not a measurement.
{"material": "amorphous SiO₂/largely crystalline HfO₂ with an oxide layer of 75% Tb and 25% Sc", "family": "dipole layers between amorphous silica and largely crystalline hafnia", "design": {"dopant": "Sc", "codopant": "Tb", "share": 75}, "added_cations_1e14_per_cm2": {"Sc": 1.81, "Tb": 5.44}, "method": "Learned potentials made this structure. NEP89 quenched the two films, and PET-MAD relaxed them, and then, with every mass set to 25 u, melted the middle of the stack at 5000 K, held it at 3200 K for 4.5 ps, cooled it to 1400 K in 9 ps and then to 100 K, and relaxed it. r²SCAN in our DFT code at 500 eV (PAW, Γ point, dipole correction) then relaxed it for up to 12 steps, towards 0.12 eV/Å. Atoms tagged 0 stayed where the potentials put them, and those tagged 2 moved as one body. The undoped stacks' and crystalline oxides' values were calculated beforehand in our DFT code, with the same PAW files. A threshold shift is the vacuum step of a blank, which is the same stack with a layer of HfO₂, less this stack's. The learned potential is poor for open 4f shells, so it melted Y in place of Tb, and only the DFT relaxation tells the two apart. There Tb is trivalent, with its 4f electrons held in the core, so their levels are left out of the gap.", "check_against_measurements": "This method missed its check: for six elements, differences between mean shifts were 0.32 V off, where 0.25 was allowed and predicting no change gives 0.44. That supports a large change's direction, and not its size. The other quantities are unchecked. Measured with Sc alone, in other stacks: −0.05 V for a whole film of its oxide, with fixed charge taken out (Adachi et al., ECS Transactions 11(4), 157, 2007). No measured shift was compared for Tb.", "limits": "There is no silicon channel, gate metal or fixed charge, and the layer was put at the interface by hand. The potentials have no explicit long-range electrostatics. PET-MAD's energies favour large dipoles more than r²SCAN's do, so it probably exaggerates differences between layers. The slab's free faces can set its gap. The melt's height is fixed by an assumed volume for each oxide, which the added thickness mostly repeats.", "note": "This is one small glass. Its step scatters from glass to glass by 0.6 to 1.2 V, depending on the layer, so only the mean of many is a prediction. A state's shares are as our DFT code divides it among the atoms, and another division would give other shares.", "caution": "Some of these results are doubtful; see the notes after them.", "zero_of_the_shifts": "The blank only adds HfO₂ to HfO₂, which should shift nothing, yet its vacuum step lies 0.26 ± 0.05 V from that of the stack with no layer, for an unknown cause. So the zero of these shifts is unsure by about that much, and those from the blank were mostly more negative than the measured ones. This layer's mean shift is negative from the blank and positive from the stack with no layer, so the calculation doesn't show which way it moves a threshold.", "threshold_shift_of_all_cells_V": {"mean": -0.254, "standard_error": 0.078, "cells": 127, "mean_from_the_stack_with_no_layer": 0.014}, "r2SCAN": {"vacuum_step_hafnia_less_silica_eV": -1.073, "slab_gap_eV": 4.408, "highest_filled_state_shares": {"Si": 0.04, "O": 0.95, "Hf": 0.0, "Tb": 0.01, "Sc": 0.0}, "lowest_empty_state_shares": {"Si": 0.0, "O": 0.4, "Hf": 0.57, "Tb": 0.0, "Sc": 0.02}, "threshold_shift_V": -0.455, "largest_force_left_eV_per_angstrom": 0.106, "dopants": {"Sc": {"effective_coordination_number": 5.65, "oxygen_bond_angstrom": 2.095, "share_of_its_oxygens_on_Si": 0.0, "share_of_its_oxygens_on_Hf": 1.0}, "Tb": {"effective_coordination_number": 5.47, "oxygen_bond_angstrom": 2.3, "share_of_its_oxygens_on_Si": 0.63, "share_of_its_oxygens_on_Hf": 0.44}}, "Si_O_Si_bridges": 39, "oxygens_on_one_Si": 18, "O_O_bonds": 0}, "structure_from_the_learned_potentials": {"cell_angstrom": [10.5, 10.5, 29.0], "elements": "Si O O O O O O O O O Si O Si O O Si Si Si O O O O Si O O O O O Si O O Si O O O Si Si O O O O O O O O Si O Si O O Si Si Si O Si Si Si Si O O Si O O Si O O O Si O O Si O O O Hf Hf Hf O O Hf Hf O O O O Hf O O O Hf O O Hf O O O Hf O O Hf Hf Hf O Hf O O O O Hf O Hf O O O Hf Hf O O O O Hf O Hf O Hf O O O O Hf O O O O O O O Hf O O O O Hf Hf O Tb O O Sc Tb O O O O O O Tb Tb O O Tb Tb Sc O", "tags": "10111111100010110000100100100100111111000100100010111111100011001100011121121111111122221112121212122121122122222111212221212212122211211121122211111111111111111111", "positions_angstrom": [[2.38, 7.17, 15.039], [1.604, 3.578, 8.57], [8.878, 1.693, 9.665], [0.169, 9.954, 15.974], [3.208, 1.321, 12.766], [5.309, 9.173, 10.471], [5.278, 9.765, 13.369], [7.509, 5.33, 14.646], [5.106, 1.152, 10.608], [5.848, 6.997, 8.933], [1.526, 3.075, 7.037], [8.261, 9.441, 5.306], [9.95, 1.294, 10.824], [1.726, 1.472, 6.972], [10.108, 6.585, 11.805], [0.916, 6.307, 12.688], [8.939, 3.014, 5.952], [4.393, 4.19, 6.979], [9.164, 0.213, 7.429], [5.529, 4.785, 5.92], [0.548, 0.452, 9.956], [5.599, 0.946, 6.134], [9.341, 0.075, 5.811], [8.222, 8.267, 12.207], [7.541, 5.536, 7.49], [2.897, 3.779, 6.373], [9.221, 3.762, 13.362], [0.413, 10.182, 5.549], [8.28, 0.438, 8.749], [2.142, 6.983, 11.824], [4.138, 5.215, 8.212], [7.196, 8.347, 5.938], [0.139, 2.678, 11.364], [5.146, 6.892, 11.571], [8.116, 9.747, 9.793], [0.186, 3.358, 12.825], [1.47, 9.787, 9.399], [0.841, 2.285, 13.845], [1.435, 9.415, 7.789], [3.192, 10.084, 5.901], [8.231, 4.339, 5.249], [9.306, 0.49, 12.084], [5.116, 2.912, 7.675], [6.744, 0.899, 8.464], [8.295, 6.802, 9.803], [7.1, 5.345, 5.93], [7.702, 2.66, 6.976], [7.386, 6.855, 8.434], [2.929, 10.18, 10.127], [7.171, 6.848, 5.25], [2.8, 4.584, 9.211], [5.008, 7.558, 10.152], [1.992, 1.128, 13.8], [0.946, 7.157, 14.096], [4.525, 10.451, 9.722], [8.551, 6.896, 11.419], [6.214, 9.479, 14.692], [1.708, 10.411, 6.533], [7.702, 8.119, 7.467], [9.097, 1.572, 5.16], [7.778, 4.466, 13.251], [6.554, 3.538, 12.807], [4.488, 10.1, 8.13], [6.295, 1.896, 7.273], [1.0, 8.372, 10.028], [1.102, 4.713, 12.85], [5.653, 8.899, 5.956], [4.717, 10.113, 6.521], [10.487, 3.394, 6.463], [1.722, 5.794, 9.47], [2.036, 7.154, 10.201], [3.491, 4.004, 10.519], [4.688, 5.91, 23.84], [1.036, 2.376, 20.168], [3.948, 4.468, 15.875], [6.127, 9.414, 22.313], [7.765, 4.104, 19.707], [1.024, 4.125, 18.142], [3.537, 2.315, 19.64], [7.704, 0.557, 19.591], [2.115, 7.739, 19.597], [3.741, 4.668, 18.479], [8.789, 0.465, 17.819], [8.768, 8.256, 15.733], [2.246, 5.912, 23.788], [0.876, 2.413, 22.308], [9.939, 9.412, 23.839], [5.012, 0.663, 22.022], [6.299, 5.985, 20.166], [9.593, 9.048, 17.481], [8.786, 2.291, 19.796], [10.261, 7.663, 22.025], [2.065, 10.252, 16.59], [5.013, 7.662, 22.026], [6.413, 7.826, 14.734], [10.262, 4.163, 22.024], [7.422, 6.774, 16.136], [2.246, 2.413, 23.781], [5.37, 5.8, 16.29], [8.792, 4.161, 23.417], [6.13, 2.412, 22.318], [5.144, 2.607, 18.462], [9.939, 5.912, 23.839], [5.248, 9.378, 18.139], [3.395, 10.228, 18.28], [5.012, 4.161, 22.025], [2.288, 0.66, 21.826], [1.092, 0.751, 18.076], [0.878, 5.913, 22.313], [2.246, 9.416, 23.786], [3.54, 4.16, 23.414], [7.497, 2.415, 23.795], [7.54, 4.158, 21.832], [8.959, 4.26, 18.025], [2.262, 4.034, 19.643], [7.733, 7.504, 19.699], [7.54, 0.668, 21.833], [6.064, 0.766, 18.351], [7.539, 7.662, 21.832], [4.687, 9.412, 23.837], [3.54, 0.661, 23.411], [8.937, 5.87, 20.083], [6.126, 5.911, 22.315], [0.711, 7.865, 18.172], [3.541, 7.661, 23.415], [7.497, 9.416, 23.786], [6.444, 7.658, 17.898], [2.29, 4.164, 21.827], [1.388, 9.461, 20.248], [8.792, 7.662, 23.416], [9.94, 2.411, 23.837], [10.261, 0.662, 22.021], [7.59, 10.204, 14.182], [4.218, 4.371, 13.939], [4.688, 2.41, 23.84], [6.344, 2.477, 20.232], [8.827, 9.187, 19.515], [2.236, 0.749, 19.714], [7.497, 5.913, 23.788], [8.756, 7.035, 17.814], [6.284, 9.32, 20.041], [2.29, 7.662, 21.831], [0.877, 9.412, 22.312], [8.793, 0.662, 23.416], [1.436, 10.116, 13.422], [3.369, 9.275, 12.574], [3.472, 7.633, 9.675], [3.954, 7.691, 18.864], [10.224, 5.748, 18.51], [10.085, 2.37, 18.111], [6.339, 4.206, 18.282], [7.715, 5.68, 12.128], [1.337, 5.914, 20.094], [4.393, 2.724, 16.647], [2.487, 8.422, 16.023], [3.571, 7.441, 13.954], [4.539, 2.909, 12.025], [5.409, 6.209, 13.54], [2.404, 5.764, 15.814], [2.56, 1.103, 15.315], [9.662, 9.452, 13.998], [7.212, 10.155, 11.721], [5.18, 6.009, 18.441], [5.563, 9.747, 16.163]]}, "structure_after_r2SCAN": {"cell_angstrom": [10.5, 10.5, 29.0], "elements": "Si O O O O O O O O O Si O Si O O Si Si Si O O O O Si O O O O O Si O O Si O O O Si Si O O O O O O O O Si O Si O O Si Si Si O Si Si Si Si O O Si O O Si O O O Si O O Si O O O Hf Hf Hf O O Hf Hf O O O O Hf O O O Hf O O Hf O O O Hf O O Hf Hf Hf O Hf O O O O Hf O Hf O O O Hf Hf O O O O Hf O Hf O Hf O O O O Hf O O O O O O O Hf O O O O Hf Hf O Tb O O Sc Tb O O O O O O Tb Tb O O Tb Tb Sc O", "tags": "10111111100010110000100100100100111111000100100010111111100011001100011121121111111122221112121212122121122122222111212221212212122211211121122211111111111111111111", "positions_angstrom": [[2.32, 6.957, 14.963], [1.604, 3.578, 8.57], [8.856, 1.702, 9.642], [0.145, 9.686, 15.772], [3.139, 1.154, 12.574], [5.268, 9.132, 10.441], [5.213, 9.618, 13.234], [7.507, 5.141, 14.533], [5.143, 1.097, 10.572], [5.848, 6.997, 8.933], [1.526, 3.075, 7.037], [8.261, 9.441, 5.306], [9.93, 1.268, 10.779], [1.726, 1.472, 6.972], [10.07, 6.482, 11.754], [0.877, 6.189, 12.62], [8.939, 3.014, 5.952], [4.393, 4.19, 6.979], [9.164, 0.213, 7.429], [5.529, 4.785, 5.92], [0.513, 0.435, 9.897], [5.599, 0.946, 6.134], [9.341, 0.075, 5.811], [8.197, 8.204, 12.121], [7.541, 5.536, 7.49], [2.897, 3.779, 6.373], [9.174, 3.595, 13.227], [0.413, 10.182, 5.549], [8.28, 0.438, 8.749], [2.093, 6.854, 11.738], [4.138, 5.215, 8.212], [7.196, 8.347, 5.938], [0.169, 2.635, 11.267], [5.042, 6.885, 11.555], [8.114, 9.732, 9.767], [0.174, 3.246, 12.751], [1.451, 9.775, 9.388], [0.821, 2.132, 13.732], [1.435, 9.415, 7.789], [3.192, 10.084, 5.901], [8.231, 4.339, 5.249], [9.271, 0.475, 12.034], [5.116, 2.912, 7.675], [6.744, 0.899, 8.464], [8.315, 6.757, 9.762], [7.1, 5.345, 5.93], [7.702, 2.66, 6.976], [7.386, 6.855, 8.434], [2.906, 10.167, 10.092], [7.171, 6.848, 5.25], [2.781, 4.603, 9.174], [4.965, 7.529, 10.127], [1.944, 0.942, 13.61], [0.893, 7.033, 14.022], [4.503, 10.417, 9.712], [8.521, 6.818, 11.375], [6.144, 9.291, 14.537], [1.708, 10.411, 6.533], [7.702, 8.119, 7.467], [9.097, 1.572, 5.16], [7.749, 4.336, 13.118], [6.483, 3.466, 12.689], [4.488, 10.1, 8.13], [6.295, 1.896, 7.273], [0.974, 8.372, 10.041], [1.065, 4.606, 12.819], [5.653, 8.899, 5.956], [4.717, 10.113, 6.521], [10.487, 3.394, 6.463], [1.678, 5.814, 9.329], [1.982, 7.128, 10.133], [3.437, 4.053, 10.506], [4.609, 5.63, 23.574], [0.938, 2.116, 19.905], [3.805, 4.2, 15.737], [6.048, 9.133, 22.047], [7.673, 3.851, 19.439], [0.948, 3.841, 17.86], [3.436, 2.048, 19.358], [7.615, 0.292, 19.333], [2.027, 7.463, 19.349], [3.65, 4.385, 18.178], [8.683, 0.184, 17.559], [8.704, 8.056, 15.53], [2.168, 5.632, 23.522], [0.798, 2.132, 22.042], [9.86, 9.132, 23.573], [4.933, 0.383, 21.756], [6.222, 5.706, 19.9], [9.538, 8.799, 17.263], [8.69, 2.028, 19.506], [10.182, 7.382, 21.759], [2.018, 10.033, 16.392], [4.934, 7.381, 21.76], [6.361, 7.643, 14.552], [10.184, 3.883, 21.758], [7.365, 6.589, 15.95], [2.168, 2.132, 23.515], [5.243, 5.551, 16.021], [8.714, 3.88, 23.15], [6.051, 2.132, 22.052], [5.063, 2.326, 18.203], [9.86, 5.631, 23.573], [5.138, 9.095, 17.932], [3.309, 9.975, 18.093], [4.933, 3.881, 21.759], [2.209, 0.38, 21.56], [0.983, 0.468, 17.85], [0.799, 5.633, 22.047], [2.168, 9.136, 23.52], [3.461, 3.879, 23.148], [7.418, 2.134, 23.529], [7.461, 3.877, 21.566], [8.86, 4.029, 17.769], [2.167, 3.75, 19.366], [7.654, 7.238, 19.457], [7.461, 0.387, 21.566], [5.972, 0.481, 18.123], [7.46, 7.382, 21.566], [4.608, 9.131, 23.571], [3.462, 0.38, 23.145], [8.869, 5.606, 19.837], [6.048, 5.63, 22.049], [0.61, 7.556, 17.943], [3.462, 7.38, 23.149], [7.418, 9.135, 23.52], [6.34, 7.387, 17.668], [2.211, 3.883, 21.561], [1.289, 9.181, 19.985], [8.713, 7.381, 23.149], [9.862, 2.13, 23.57], [10.182, 0.381, 21.755], [7.512, 10.063, 14.074], [4.056, 4.144, 13.8], [4.609, 2.129, 23.574], [6.26, 2.211, 19.968], [8.738, 8.929, 19.288], [2.132, 0.488, 19.476], [7.418, 5.633, 23.522], [8.674, 6.794, 17.594], [6.197, 9.04, 19.8], [2.211, 7.381, 21.565], [0.798, 9.132, 22.046], [8.714, 0.381, 23.15], [1.373, 9.941, 13.223], [3.33, 9.025, 12.446], [3.428, 7.63, 9.649], [3.868, 7.406, 18.64], [10.152, 5.487, 18.253], [9.966, 2.107, 17.796], [6.249, 3.937, 18.015], [7.675, 5.592, 12.041], [1.262, 5.63, 19.824], [4.345, 2.436, 16.387], [2.483, 8.182, 15.968], [3.502, 7.218, 13.874], [4.453, 2.806, 11.941], [5.321, 5.959, 13.463], [2.275, 5.537, 15.699], [2.538, 0.86, 15.111], [9.602, 9.292, 13.8], [7.138, 10.152, 11.681], [5.092, 5.737, 18.182], [5.432, 9.513, 15.977]]}, "notes_on_the_results": {"known_limit": "Where our DFT code holds a lanthanide's 4f shell in the core, it uses pslibrary's PAW files with an added f projector. That projector was set by agreement with VASP, so a repeat in VASP isn't wholly independent. "}, "run_times": ["melt and quench of 2 cells with the learned potential PET-MAD, 64 runs (164 atoms): 1,965 to 4,419 s each on 4 vCPUs (AMD EPYC, Intel Xeon).", "r²SCAN relaxation in our DFT code, 128 runs (164 atoms): 109 to 863 s each on 16 vCPUs (AMD EPYC, Intel Xeon).", "HSE06 single point in our DFT code, 4 runs (164 atoms): 542 to 845 s each on 16 vCPUs (AMD EPYC, Intel Xeon)."]}